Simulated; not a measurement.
{"formula": "Gd2Cl3", "space_group": "C2/m", "property": "altermagnetism and spin splitting", "method": {"name": "r²SCAN+rVV10", "program": "dft", "known_error": "Its classing of a given order agreed with a second analysis for all 137 antiferromagnets in our tests, so it is as sure as the calculated order and structure."}, "notes": ["These values belong to the calculated collinear order, which may well not be the real one, and another order would have others.", "The remaining notes are on the crystal's structure and ground state.", "r²SCAN+rVV10 can choose the wrong magnetic order, or give one to a crystal that really has none."], "caution": "The crystal's structure or ground state is in some doubt; see the notes after the results.", "values": {"is_altermagnet": false, "largest_spin_moment_within_a_sphere_μB": 7.19}, "measured": ["Measured on Gd2Cl3 (phase not stated): ordered moment 5.5 μB (single crystal, for Gd, Gd1 site (octahedra bases), not saturated at 14.5 K, neutron diffraction)."], "structure": {"cell": {"a": 15.287, "b": 3.882, "c": 10.135, "beta": 117.94}, "sites": [["Gd", "4i", 0.0939, 0, 0.4517], ["Gd", "4i", 0.3624, 0, 0.2073], ["Cl", "4i", 0.1578, 0, 0.0086], ["Cl", "4i", 0.266, 0, 0.3787], ["Cl", "4i", 0.4519, 0, 0.7671]], "relaxed_in": "r²SCAN+rVV10", "starting_structure": "a measured one from the Crystallography Open Database"}, "ground_state": {"method": "r²SCAN+rVV10", "program": "dft", "energy_above_hull_meV_per_atom": 0, "magnetic_order": "antiferromagnetic"}, "notes_on_the_results": {"notes": ["In the calculated order, spins are opposed in all of the Gd1–Gd1 pairs at 3.44 Å and in none of the Gd1–Gd2 pairs at 3.74 Å. An element's sites are numbered as they come in the structure. The real crystal's pattern can be another.", "It isn't an altermagnet, since an inversion takes one spin's atoms to the other's, which makes the two spins' bands the same at every k-point. None of the orders that were searched is one.", "The remaining notes are on the crystal's structure and ground state.", "At its size, the gap in r²SCAN+rVV10 is typically 20 to 40% too narrow, by our tests, and can be under half the real one."]}}